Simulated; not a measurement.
{"formula": "HgCl", "space_group": "I4/mmm", "property": "the gap in a hybrid made for molecules, with unscreened exchange at long range", "method": {"name": "a long-range corrected hybrid, starting from the crystal as relaxed in r²SCAN+rVV10", "program": "dft", "settings": {"hybrid": "CAM-B3LYP"}, "run_in": "CAM-B3LYP", "as_run": ["The DFT code calculated the crystal as relaxed in r²SCAN+rVV10, with no atom moved, in CAM-B3LYP, which has 19% exact exchange at short range and 65% at long range, with parameters fitted to molecules."], "in_general": "CAM-B3LYP (Yanai et al., 2004) and LC-ωPBE (Vydrov and Scuseria, 2006) lack a crystal's screening. Spin–orbit coupling and zero-point motion are left out. Allowing for those, in our tests CAM-B3LYP's gaps were 1 to 3 eV too wide in semiconductors and main-group oxides, and LC-ωPBE's 4 to 5, reaching 5 and 7 with partly filled d shells. CAM-B3LYP was within about 1 eV in alkali halides and alkaline-earth fluorides. The DFT code gives the levels and the moments. Our own scripts find the band edges, taking levels between the k-mesh's points from a like hybrid of shorter range."}, "notes": ["The DFT code calculated the crystal as relaxed in r²SCAN+rVV10, with no atom moved, in CAM-B3LYP, which has 19% exact exchange at short range and 65% at long range, with parameters fitted to molecules."], "values": {"band_gap_by_CAM-B3LYP_in_eV": 5.99}, "structure": {"cell": {"a": 4.411, "c": 11.014}, "sites": [["Hg", "4e", 0, 0, 0.1161], ["Cl", "4e", 0, 0, 0.3389]], "relaxed_in": "r²SCAN+rVV10", "starting_structure": "a measured one from the Crystallography Open Database"}, "notes_on_the_results": {"notes": ["Band gap (CAM-B3LYP): 5.99 eV, indirect, from the zone-boundary point k = (0.5, 0, 0.5) to a point near k = (0, 0, 0.67). The least direct gap is 6.58 eV, at a point near k = (0, 0, 0.85). r²SCAN+rVV10's own gap is 2.67 eV, and its least direct gap is 3.36 eV. Here k is in the reciprocal axes of the conventional cell."]}, "run_times": {"this_calculation": ["CAM-B3LYP single point (4 atoms, 75 k-points): 20 s on 16 vCPUs (Intel Xeon).", "The DFT code, double-range-separated hybrid single point with band energies (4 atoms, 75 k-points, bands at 5 k-points): 30 s on 16 vCPUs (Intel Xeon).", "Together these used 13 vCPU-minutes."]}}